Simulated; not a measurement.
{"material": "amorphous Ti₇₂Ba₂₈ oxide", "family": "optical oxide films and glasses", "design": {"base": "Ti", "second": "Ba", "second_percent": 28, "third": null, "third_percent": 0, "fourth": null, "fourth_percent": 0}, "nominal_atomic_percent": {"Ba": 10.29, "O": 63.24, "Ti": 26.47}, "method": "One cell of this glass, which learned potentials quenched from the melt and DFT then relaxed. One cell's values scatter about the glass's. Springs kept the hot anions from pairing. So fast a quench leaves more disorder than a real glass has, and the composition may really crystallise or unmix. VASP then calculated the cells in r²SCAN+rVV10 at one k-point, without spin. A cell counts as relaxed if no force is over 0.15 eV/Å. A learned potential proposes how the ions follow a strain or a field, and directions in which it slides are pinned. That can leave one cell's modulus a fifth too high. The moduli are Voigt's averages, an upper bound. Neighbours are counted within 1.32 times the cation's usual distance to its three nearest anions, and their means are over the cations. The mean bond length averages each kind of bond's median. The formation energy is from the elements' crystals and molecules, whose runs had their own cutoff and k-meshes, with no correction. The electrons' responses are plain r²SCAN's. The spectrum is of independent electrons on a finer mesh, with the empty bands raised by HSE06's shift. Tauc's line is fitted where α is 30,000 to 200,000 per cm, and no gap is given where it ends well below the cells' lowest transitions. The index is at 633 nm, from ε∞ in a finite field, with that spectrum's dispersion.", "check_against_measurements": {"summary": "Against measurements on dense films and bulk glasses of oxides and oxynitrides, this method's mean error, and its root-mean-square error in a change, were: density 1% low and 5% (45 cases); Young's modulus 18% low and 21% (29 cases); index 1% high and 3% (34 cases); dielectric constant κ 3% low and 37% (76 cases); Tauc gap 13% low and 23% (31 cases, and 1 with no value). Over amorphous materials of all sorts, they were 1% high and 2% for 50 bond lengths, and 1% high and 13% for 53 coordination numbers. No formation energy or thermal conductivity was compared.", "properties": {"density": {"bar": "met", "least_change_taken_as_resolved": "12%"}, "Young's modulus": {"bar": "missed, with an error in a change of 21% (23% among films), against a bar of 11% and 64% for predicting no change", "least_change_taken_as_resolved": "26%"}, "refractive index": {"bar": "missed, with an error in a change of 4.1% among films, against a bar of 3.5% and 19% for predicting no change", "least_change_taken_as_resolved": "7%"}, "dielectric constant κ": {"bar": "missed, with an error in a change of 37% (45% among films), against a bar of 15% and 90% for predicting no change", "least_change_taken_as_resolved": "57%"}, "Tauc gap": {"bar": "missed, with an error in a change of 23%, against a bar of 9% and 39% for predicting no change", "least_change_taken_as_resolved": "26%"}, "mean bond length": {"bar": "missed, with an error in a change of 2.7% among films, against a bar of 2% and 22% for predicting no change", "least_change_taken_as_resolved": "4%"}, "mean coordination number": {"bar": "missed, with an error in a change of 13% (15% among films), against a bar of 10% and 69% for predicting no change", "least_change_taken_as_resolved": "17%"}}}, "atoms_in_the_cell": {"Ba": 10, "O": 62, "Ti": 26}, "density_g_per_cm3": 4.369, "youngs_modulus_gpa": 72.93, "mean_coordination": 6.139, "mean_bond_length_angstrom": 2.254, "formation_energy_ev_per_atom": -3.367, "bulk_modulus_gpa": 62.191, "shear_modulus_gpa": 27.952, "failures": [], "structure_from_the_learned_potential": {"cubic_cell_side_angstrom": 11.122, "positions_angstrom": {"Ba": [[1.492, 0.295, 9.098], [1.829, 4.547, 3.299], [8.895, 6.176, 0.27], [9.383, 9.262, 6.221], [5.743, 2.644, 4.444], [9.71, 1.681, 5.331], [5.322, 7.875, 10.943], [4.948, 9.896, 7.148], [7.482, 5.472, 7.613], [1.802, 5.177, 10.568]], "O": [[10.512, 3.653, 3.985], [8.246, 8.688, 10.808], [0.833, 7.131, 7.005], [8.756, 10.843, 1.253], [10.49, 9.038, 2.126], [9.892, 4.576, 6.465], [5.616, 3.214, 1.744], [4.911, 5.31, 6.465], [9.073, 10.619, 9.411], [4.687, 2.248, 10.486], [6.961, 9.086, 2.943], [2.768, 7.132, 9.116], [6.112, 10.136, 0.493], [8.729, 7.804, 8.206], [3.437, 4.232, 1.2], [5.626, 2.152, 7.305], [2.061, 9.104, 1.236], [8.999, 7.961, 3.813], [0.803, 4.39, 8.159], [7.174, 1.422, 0.23], [1.044, 6.921, 2.351], [3.748, 6.618, 1.383], [1.852, 4.451, 5.869], [2.555, 1.692, 5.555], [0.386, 0.134, 0.331], [6.526, 0.158, 9.263], [3.238, 2.216, 3.051], [2.918, 7.252, 4.183], [11.004, 9.439, 8.297], [8.305, 3.644, 0.819], [9.28, 10.696, 4.078], [10.818, 2.366, 9.94], [0.064, 3.922, 1.161], [10.036, 1.794, 1.868], [4.691, 0.188, 3.979], [9.42, 4.709, 9.286], [6.047, 5.153, 0.134], [4.363, 9.007, 2.464], [2.217, 9.302, 7.49], [10.978, 6.223, 4.83], [5.564, 7.291, 8.437], [4.139, 4.738, 8.947], [9.462, 5.549, 2.701], [7.492, 0.243, 6.616], [7.821, 5.766, 4.908], [6.55, 6.418, 2.263], [8.727, 2.436, 7.739], [3.034, 2.352, 8.23], [5.874, 7.582, 4.938], [3.606, 7.444, 6.478], [6.935, 0.561, 2.893], [8.179, 2.831, 3.276], [4.409, 0.558, 1.321], [2.057, 2.16, 0.419], [11.076, 7.525, 9.917], [1.419, 0.117, 3.118], [2.934, 10.004, 5.137], [6.632, 3.352, 9.296], [0.582, 8.716, 4.661], [0.373, 1.995, 7.222], [4.636, 5.096, 3.674], [3.985, 10.509, 9.699]], "Ti": [[5.046, 5.061, 1.776], [0.785, 10.227, 1.726], [6.656, 3.36, 0.022], [5.468, 10.466, 2.481], [10.185, 3.379, 8.496], [1.909, 2.81, 6.89], [9.517, 5.173, 4.576], [3.686, 2.36, 1.298], [7.219, 1.357, 7.936], [0.467, 5.359, 6.623], [7.886, 10.55, 10.732], [4.15, 6.389, 7.973], [2.926, 7.851, 2.361], [7.182, 7.247, 3.677], [8.064, 1.478, 1.864], [8.742, 9.715, 2.792], [2.875, 0.594, 4.14], [0.216, 2.079, 0.511], [10.941, 7.633, 3.433], [5.115, 0.305, 10.641], [2.179, 8.546, 5.717], [1.198, 8.049, 8.52], [4.742, 3.046, 8.774], [9.632, 8.714, 9.397], [9.663, 3.678, 2.272], [4.502, 6.4, 5.051]]}}, "structure_relaxed_by_dft": {"cubic_cell_side_angstrom": 11.112, "positions_angstrom": {"Ba": [[1.506, 0.3, 9.089], [1.852, 4.549, 3.311], [8.837, 6.167, 0.277], [9.404, 9.218, 6.204], [5.747, 2.624, 4.426], [9.713, 1.671, 5.316], [5.277, 7.906, 10.921], [4.963, 9.824, 7.117], [7.473, 5.487, 7.601], [1.774, 5.224, 10.6]], "O": [[10.543, 3.647, 3.975], [8.256, 8.696, 10.819], [0.817, 7.131, 7.009], [8.758, 10.868, 1.266], [10.451, 8.981, 2.095], [9.889, 4.53, 6.463], [5.605, 3.218, 1.741], [4.909, 5.295, 6.479], [9.078, 10.622, 9.401], [4.704, 2.253, 10.464], [6.941, 9.109, 2.973], [2.78, 7.154, 9.121], [6.123, 10.136, 0.508], [8.743, 7.783, 8.214], [3.439, 4.235, 1.198], [5.655, 2.138, 7.288], [2.025, 9.086, 1.219], [8.969, 7.959, 3.812], [0.788, 4.401, 8.183], [7.166, 1.432, 0.221], [1.055, 6.887, 2.342], [3.746, 6.622, 1.39], [1.86, 4.461, 5.879], [2.52, 1.685, 5.523], [0.368, 0.128, 0.319], [6.534, 0.129, 9.253], [3.219, 2.209, 3.029], [2.921, 7.235, 4.182], [11.003, 9.448, 8.304], [8.276, 3.617, 0.87], [9.298, 10.674, 4.069], [10.794, 2.352, 9.921], [0.072, 3.923, 1.145], [10.043, 1.808, 1.879], [4.679, 0.203, 3.969], [9.379, 4.683, 9.287], [6.047, 5.164, 0.146], [4.336, 9.023, 2.454], [2.204, 9.295, 7.447], [10.946, 6.218, 4.856], [5.556, 7.289, 8.422], [4.097, 4.734, 8.963], [9.504, 5.57, 2.712], [7.501, 0.178, 6.595], [7.819, 5.772, 4.909], [6.555, 6.438, 2.267], [8.714, 2.403, 7.726], [3.057, 2.342, 8.189], [5.857, 7.59, 4.971], [3.586, 7.415, 6.481], [6.909, 0.614, 2.871], [8.2, 2.849, 3.315], [4.408, 0.565, 1.309], [2.056, 2.16, 0.389], [11.079, 7.533, 9.919], [1.395, 0.101, 3.097], [2.917, 9.983, 5.096], [6.61, 3.404, 9.28], [0.576, 8.669, 4.621], [0.376, 2.006, 7.221], [4.638, 5.086, 3.681], [4.0, 10.466, 9.702]], "Ti": [[5.048, 5.071, 1.778], [0.742, 10.202, 1.714], [6.636, 3.353, 0.018], [5.469, 10.473, 2.478], [10.166, 3.371, 8.481], [1.914, 2.807, 6.868], [9.508, 5.15, 4.59], [3.678, 2.365, 1.29], [7.225, 1.307, 7.903], [0.465, 5.351, 6.643], [7.9, 10.552, 10.732], [4.137, 6.374, 7.978], [2.915, 7.858, 2.363], [7.164, 7.262, 3.697], [8.063, 1.534, 1.862], [8.73, 9.711, 2.777], [2.857, 0.572, 4.119], [0.219, 2.075, 0.498], [10.903, 7.573, 3.395], [5.126, 0.302, 10.628], [2.161, 8.518, 5.682], [1.21, 8.056, 8.518], [4.752, 3.057, 8.756], [9.638, 8.712, 9.405], [9.695, 3.685, 2.286], [4.502, 6.386, 5.063]]}}, "run_times": ["melt and quench on the learned potential PET-MAD-S 1.6 (with VASP's single points, to correct its pressure), 6 runs (98 to 100 atoms): 5,301 to 6,406 s each on 4 vCPUs (AMD EPYC, Intel Xeon).", "r²SCAN+rVV10 relaxation in VASP, 6 runs (98 to 100 atoms): 1,167 to 5,300 s each on 16 vCPUs (AMD EPYC, Intel Xeon).", "r²SCAN response to a field in VASP, 4 runs (98 atoms): 1,116 to 2,567 s each on 16 vCPUs (AMD EPYC, Intel Xeon).", "r²SCAN+rVV10 force constants in VASP, 4 runs (98 atoms): 705 to 1,806 s each on 16 vCPUs (AMD EPYC, Intel Xeon).", "r²SCAN+rVV10 elastic constants in VASP, 6 runs (98 to 100 atoms): 1,352 to 2,993 s each on 16 vCPUs (AMD EPYC, Intel Xeon).", "HSE06 levels in VASP, 4 runs (98 atoms): 244 to 443 s each on 16 vCPUs (AMD EPYC, Intel Xeon).", "r²SCAN optical spectrum in VASP, 4 runs (98 atoms): 818 to 1,521 s each on 16 vCPUs (AMD EPYC, Intel Xeon)."]}